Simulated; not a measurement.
{"formula": "PbTi2O5", "space_group": "Pmmn", "property": "Seebeck coefficient against doping and temperature", "of": {"carriers": "holes"}, "method": {"name": "Boltzmann equation at a constant relaxation time, on r²SCAN's bands with spin–orbit coupling", "program": "The DFT code and BoltzTraP2 26.3.1", "known_error": "In our only tests with gaps over 1 eV in r²SCAN, on three oxides and TiCoSb, whose gaps reach 2.2 eV, it fell short of all 14 measured coefficients, typically by a third. Our checks add no k-points between the lines that a note describes, so a value can occasionally be off by several times what they show, above all where many bands cross near an edge, as in a supercell."}, "notes": ["Each mass is that of one parabolic band with as many holes and the same conductivity or Seebeck coefficient.", "The values without an axis are for grains of all orientations side by side.", "While one sign of carrier conducts, the coefficient depends on how the relaxation time changes with energy, and not on its length. The second set of values has scattering in proportion to the density of states, which in doped crystals missed measurements by more, nearly always falling short, and sometimes had the wrong sign.", "Doping only moves the Fermi level in the static crystal's bands, which is crude at 10²¹ per cm³. Phonon drag and polarons are left out, and whether the crystal can be so doped or so heated isn't calculated.", "The remaining notes are on the crystal's structure and ground state.", "The gap in r²SCAN is typically 20 to 30% too narrow, by our tests."], "caution": "Some of these results are doubtful; see the notes after them.", "structure": {"origin_choice": 2, "cell": {"a": 3.744, "b": 11.586, "c": 5.071}, "sites": [["Pb", "2a", 0.25, 0.25, 0.1214], ["Ti", "4e", 0.25, 0.5954, 0.3965], ["O", "2b", 0.25, 0.75, 0.5317], ["O", "4e", 0.25, 0.0744, 0.4881], ["O", "4e", 0.25, 0.6158, 0.0637]], "relaxed_in": "r²SCAN", "starting_structure": "a calculated one, made by putting other elements into a structure from the Materials Project or the Crystallography Open Database and relaxing it with the learned potential PET-OMat"}, "values": {"net_doping_per_cm3": [1e+18, 1e+19, 1e+20, 1e+21], "seebeck_coefficient_microvolt_per_K": {"300 K": [624, 426, 234, 81], "600 K": [716, 518, 322, 143], "900 K": [766, 568, 370, 180]}, "seebeck_coefficient_with_scattering_by_density_of_states_microvolt_per_K": {"300 K": [567, 370, 181, 32], "600 K": [655, 457, 261, 87], "900 K": [710, 512, 315, 132]}, "seebeck_coefficient_by_axis_microvolt_per_K": {"a": {"300 K": [621, 424, 231, 62], "600 K": [698, 500, 303, 118], "900 K": [743, 545, 347, 157]}, "b": {"300 K": [617, 419, null, null], "600 K": [null, null, null, null], "900 K": [null, null, null, null]}, "c": {"300 K": [629, 431, 240, 95], "600 K": [733, 535, 339, 161], "900 K": [784, 586, 388, 198]}}, "conductivity_over_relaxation_time_1e18_per_ohm_m_s": {"300 K": [0.016, 0.16, 1.5, 13], "600 K": [0.013, 0.13, 1.3, 11], "900 K": [0.011, 0.11, 1.0, 9.3]}, "conductivity_over_relaxation_time_by_axis_1e18_per_ohm_m_s": {"a": {"300 K": [0.015, 0.15, 1.5, 11], "600 K": [0.011, 0.11, 1.1, 8.8], "900 K": [0.0085, 0.085, 0.83, 6.9]}, "b": {"300 K": [0.011, 0.11, null, null], "600 K": [null, null, null, null], "900 K": [null, null, null, null]}, "c": {"300 K": [0.021, 0.21, 2.1, 19], "600 K": [0.019, 0.19, 1.9, 17], "900 K": [0.017, 0.17, 1.7, 16]}}, "fermi_level_below_the_valence_band_top_eV": {"300 K": [-0.12, -0.06, 0.0, 0.11], "600 K": [-0.31, -0.19, -0.06, 0.09], "900 K": [-0.52, -0.34, -0.16, 0.05]}, "conductivity_mass_in_electron_masses": {"300 K": [1.8, 1.8, 1.8, 2.2], "600 K": [2.2, 2.2, 2.2, 2.6], "900 K": [2.7, 2.7, 2.7, 3.0]}, "seebeck_mass_in_electron_masses": {"300 K": [2.7, 2.7, 2.8, 2.8], "600 K": [2.8, 2.8, 2.8, 2.8], "900 K": [2.8, 2.8, 2.7, 2.7]}, "highest_power_factor_over_relaxation_time_1e10_W_per_m_K2_s": {"300 K": 10, "600 K": 23, "900 K": 30}, "doping_at_that_power_factor_per_cm3": {"300 K": 3e+20, "600 K": 8e+20, "900 K": 1e+21}, "seebeck_coefficient_at_that_power_factor_microvolt_per_K": {"300 K": 148, "600 K": 162, "900 K": 180}, "gap_of_these_bands_eV": 2.72}, "ground_state": {"method": "r²SCAN", "program": "dft", "energy_above_hull_meV_per_atom": 39, "magnetic_order": "none"}, "notes_on_the_results": {"notes": ["The bands have a gap of 2.72 eV, against a gap of 2.74 eV without spin–orbit coupling.", "Within 0.3 eV of their top, the valence bands have maxima at a point near k = (0.34, 0, 0) (2 valleys), at the zone-boundary point k = (0.5, 0.5, 0) (one valley, 0.11 eV lower) and at Γ (one valley, 0.17 eV lower). Here k is in the reciprocal axes of the conventional cell. Valleys with a barrier of under 15 meV between them count as one. Where two bands cross, the interpolation can make the crossing look like a valley.", "The sums count the calculated bands' states within 1.2 eV of the band edges, with BoltzTraP2's limit on the Fermi function's argument (fd._FD_XMAX) set to 60. For the second set, our script finds the mean squared velocity at each energy in bins of 0.005 meV, on up to eight randomly shifted k-meshes.", "BoltzTraP2 interpolated the bands from 675 k-points that symmetry leaves distinct, and misses further points near the edges by about 1 meV. The crystal's lattice planes lie up to 11.6 Å apart, so each k-point near a band edge was put on a line of 16 across the zone, at right angles to those planes. As a check, the sums were repeated with lines of half as many, and with a Fourier series that is smoother from one line to the next, each time with other random shifts. That changes the given tables of Seebeck coefficients and conductivities by 5% or less, with a coefficient's size taken as at least 86 μV/K and at most 500. Any that it changes by over 5%, or doesn't give, is null, as is an axis's coefficient wherever its conductivity is. So is any mass or power factor that rests on one, or itself changes by over 10%, or whose best doping isn't settled.", "The highest power factor is sought among the dopings of 10¹⁷ to 10²¹ per cm³ that give the coefficient the carriers' own sign, and leave the Fermi level within 0.5 eV of the gap. At 900 K it is still rising at one of those limits."]}, "run_times": {"this_property": ["r²SCAN+SOC single point with band energies, 5 runs (16 atoms, 40 k-points): from 21 s (bands at 45 k-points) to 86 s (bands at 170 k-points) on 16 vCPUs, summing to 4.9 min.", "BoltzTraP2, band interpolation and Boltzmann transport, 3 runs (16 atoms, 10 bands): from 15 s (375 irreducible k-points) to 26 s (675 irreducible k-points) on 4 vCPUs (Intel Xeon), summing to 59 s.", "BoltzTraP2, band interpolation and search for valleys (16 atoms, 10 bands, 171 irreducible k-points): 2 s on 4 vCPUs (AMD EPYC).", "Together these used 82 vCPU-minutes."]}}